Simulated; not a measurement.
{"formula": "Sc2ZnAl3", "space_group": "Pmm2", "property": "relaxed structure and formation energy", "method": {"name": "r²SCAN", "program": "dft", "known_error": "On alloys and other crystals with few anions or none in our tests, it missed measured formation enthalpies by 0.05 eV per atom and volumes by 1.5% on average. Its competing phases and elements may have used any of our builds. Put on one zero, their energies agreed within 0.13 meV per atom in nine of ten, but about one magnetic run in fifty ended in another state."}, "notes": ["A learned potential took the relaxation's first steps, and DFT finished it. No distortion of lower symmetry was looked for, except any that an order of spins or orbitals brings, so the crystal may be unstable against one.", "The hull is built from a list of measured and predicted phases of these elements, in the same method. Most of those were relaxed by a learned potential and then loosely by DFT, which in a few left the potential's cell as it was.", "In our tests the cohesive energies of 22 transition metals missed by 0.4 eV per atom on average, and a compound carries its elements' errors in proportion.", "The states at the Fermi level are averaged over about 0.1 eV.", "A label such as Sc1 counts that element's sites, in the structure's order.", "The formation energy is relative to hcp Sc (ferromagnetic in r²SCAN, unlike the real metal; the moments lower that metal by about 40 meV per Sc atom), hcp Zn and fcc Al."], "values": {"formation_energy_eV_per_atom": -0.498, "energy_above_hull_meV_per_atom": 11, "cohesive_energy_eV_per_atom": 3.88, "band_gap_eV": 0.0, "states_at_fermi_level_per_eV_per_atom": 0.41, "unenhanced_sommerfeld_coefficient_mJ_per_K2_per_mol_of_atoms": 0.97, "density_g_per_cm3": 3.64, "volume_Å3_per_atom": 17.95, "magnetic_order": "none", "dimensions_of_bonding": 3, "is_polar": true, "nearest_neighbours_Å": {"Zn–Al": 2.51, "Al–Al": 2.57, "Sc–Al": 2.98, "Sc–Zn": 3.0}, "neighbours": {"Sc1": "2 Zn at 3.00 Å, 10 Al (4 at 3.00 and 6 at 3.03 Å) and 2 Sc at 3.20 Å", "Sc2": "8 Al (6 at 2.98 and 2 at 3.00 Å), 4 Zn at 3.02 Å and 2 Sc at 3.20 Å", "Zn": "3 Al (1 at 2.51 and 2 at 2.52 Å), 6 Sc (2 at 3.00 and 4 at 3.02 Å) and 2 Zn at 3.20 Å", "Al1": "1 Zn at 2.51 Å, 4 Al (2 at 2.57 and 2 at 3.20 Å) and 6 Sc (4 at 2.98 and 2 at 3.03 Å)", "Al2": "5 Al (2 at 2.57, 1 at 2.58 and 2 at 3.20 Å) and 6 Sc at 3.00 Å", "Al3": "2 Zn at 2.52 Å, 3 Al (1 at 2.58 and 2 at 3.20 Å) and 6 Sc (2 at 2.98 and 4 at 3.03 Å)"}, "lowest_mixture_of_other_formulas": [{"formula": "ScAl2", "space_group": "Fd-3m", "share_of_atoms": 0.5, "formation_energy_eV_per_atom": -0.53, "structure_is_from": "the Materials Project"}, {"formula": "ScZnAl", "space_group": "P6_3mc", "share_of_atoms": 0.5, "formation_energy_eV_per_atom": -0.489, "structure_is_from": "our own calculations"}], "energy_above_that_mixture_meV_per_atom": 11}, "structure": {"cell": {"a": 3.198, "b": 4.416, "c": 7.624}, "sites": [["Sc", "1a", 0, 0, 0], ["Sc", "1b", 0, 0.5, 0.4971], ["Zn", "1c", 0.5, 0, 0.667], ["Al", "1c", 0.5, 0, 0.3379], ["Al", "1d", 0.5, 0.5, 0.1648], ["Al", "1d", 0.5, 0.5, 0.8264]], "relaxed_in": "r²SCAN", "before_relaxation": {"source": "a calculated one from the Alexandria database", "space_group": "Pmm2", "cell": {"a": 3.217, "b": 4.425, "c": 7.669}, "sites": [["Sc", "1a", 0, 0, 0], ["Sc", "1b", 0, 0.5, 0.497], ["Zn", "1c", 0.5, 0, 0.667], ["Al", "1c", 0.5, 0, 0.3372], ["Al", "1d", 0.5, 0.5, 0.1639], ["Al", "1d", 0.5, 0.5, 0.8275]]}}, "notes_on_the_results": {"notes": ["Another structure of this formula, one built by analogy with a form of Zr₂ZnAl₃, in space group R-3m, lies 10 meV per atom below the crystal. That structure has a formation energy of −0.508 eV per atom and 17.6 Å³ per atom, and is listed with 6 atoms in its primitive cell. On its own mesh of k-points, that structure's gap is zero in r²SCAN.", "No lower state came from starting with parallel or opposed spins."]}, "run_times": {"relaxation_and_ground_state": ["The learned potential PET-MAD, first guess at the structure, which DFT may not use (6 atoms): 10 s on 4 vCPUs (AMD EPYC).", "r²SCAN single point, 12 runs: from 5 s (6 atoms, 336 k-points, light settings) to 24 s (6 atoms, 840 k-points) on 4 vCPUs, summing to 2.0 min.", "r²SCAN single point (12 atoms, 144 k-points, spin-polarised, light settings): 5 s on 16 vCPUs (AMD EPYC).", "r²SCAN relaxation (6 atoms, 336 k-points, 5 steps): 11 s on 4 vCPUs (Intel Xeon).", "r²SCAN relaxation (6 atoms, 840 k-points, 4 steps): 13 s on 16 vCPUs (Intel Xeon).", "r²SCAN single point with band energies (6 atoms, 420 k-points, bands at 338 k-points): 7 s on 16 vCPUs (Intel Xeon).", "Together these used 16 vCPU-minutes."]}}